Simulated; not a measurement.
{"formula": "Sc4Zn2Ga5", "space_group": "P2/m", "property": "Bader charges", "method": {"name": "r²SCAN, with Bader's analysis of the density", "program": "our DFT code", "known_error": "In our tests on over 100 crystals, our DFT code's and VASP's mean charges of an element differed by 0.01 e in the median, and by about 0.3 e at most, in perchlorates, where our DFT code's match a calculation with all the electrons."}, "notes": ["Sites are numbered by element in the order of the structure's list, and are given only where an element's atoms differ by 0.05 e or more.", "A Bader charge is not an oxidation state: in a salt it's usually smaller, and in an alloy it also counts how the atoms share the space.", "Our own script averages the atoms' charges, and gives any maximum of the density on a bond between two like atoms of a non-metal or metalloid to those atoms.", "Electrons between the atoms, as in an electride, count as an atom's unless the density has a maximum there."], "structure": {"cell": {"a": 6.94, "b": 3.182, "c": 8.954, "beta": 94.33}, "sites": [["Sc", "2m", 0.2213, 0, 0.5621], ["Sc", "2m", 0.3268, 0, 0.1121], ["Zn", "2n", 0.4396, 0.5, 0.367], ["Ga", "1b", 0, 0.5, 0], ["Ga", "2n", 0.0673, 0.5, 0.2991], ["Ga", "2n", 0.314, 0.5, 0.8345]], "relaxed_in": "r²SCAN", "starting_structure": "a calculated one from the Alexandria database"}, "values": {"mean_charges_e": {"Sc": 1.43, "Zn": -0.81, "Ga": -0.82}, "charges_of_unlike_sites_e": {"Ga1": -0.65, "Ga2": -0.83, "Ga3": -0.89}, "mean_basin_volumes_Å3": {"Sc": 11.9, "Zn": 19.1, "Ga": 22.3}}, "ground_state": {"method": "r²SCAN", "program": "our DFT code", "energy_above_hull_meV_per_atom": 128, "magnetic_order": "none"}, "run_times": {"this_property": ["Our DFT code, r²SCAN single point with Bader charges (11 atoms, 448 k-points): 14 s on 16 vCPUs (AMD EPYC)."]}}